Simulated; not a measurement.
{"formula": "Ag3(AsF6)Cl2", "space_group": "C2/m", "property": "effective masses", "method": {"name": "r²SCAN without spin–orbit coupling or phonons, as the bare bands' conductivity masses, averaged over each edge's carriers at 300 K", "program": "The DFT code and BoltzTraP2 26.3.1", "known_error": "In our tests against HSE06 with spin–orbit coupling, r²SCAN's mean masses were 8% off for the electrons of 12 semiconductors and 13% off for the holes of nine, which were mostly too light."}, "notes": ["A carrier's mass is the harmonic mean over directions.", "The distance to the next band is the least at one k-point, among the states within 0.1 eV of the edge.", "Coordinates of k are in the reciprocal axes of the conventional cell.", "The remaining notes are on the crystal's structure and ground state.", "r²SCAN puts Cu's and Ag's filled d levels too high, so such a compound's gap is typically 1 to 2 eV too narrow, and can close."], "structure": {"cell": {"a": 13.465, "b": 6.637, "c": 4.651, "beta": 94.53}, "sites": [["Ag", "2a", 0, 0, 0], ["Ag", "4f", 0.25, 0.25, 0.5], ["As", "2d", 0, 0.5, 0.5], ["Cl", "4i", 0.1842, 0, 0.1413], ["F", "4i", 0.4058, 0, 0.7345], ["F", "8j", 0.0636, 0.3129, 0.7041]], "relaxed_in": "r²SCAN", "starting_structure": "a calculated one from the Alexandria database"}, "values": {"electron_mass_mₑ": 0.51, "electron_masses_by_direction_mₑ": {"at 24° from [101]": 0.43, "along b": 0.51, "at 28° from [10−1]": 0.64}, "electron_density_of_states_mass_mₑ": 0.52, "effective_density_of_conduction_states_at_300_K_per_cm3": 9.3e+18, "conduction_bottom_at": "Γ", "distance_to_the_next_conduction_band_eV": 2.32, "hole_mass_mₑ": 1.6, "hole_masses_by_direction_mₑ": {"along b": 1.2, "at 24° from the normal to the ab plane": 1.4, "at 5° from [10−1]": 3.1}, "hole_density_of_states_mass_mₑ": 2.1, "effective_density_of_valence_states_at_300_K_per_cm3": 7.7e+19, "valence_top_at": "zone-boundary point k = (1, 0, −0.5)", "distance_to_the_next_valence_band_eV": 0.11}, "ground_state": {"method": "r²SCAN", "program": "dft", "energy_above_hull_meV_per_atom": 1, "magnetic_order": "none"}, "run_times": {"this_property": ["r²SCAN single point with band energies, 5 runs (12 atoms, 48 k-points): from 9 s (bands at 80 k-points) to 16 s (bands at 320 k-points) on 16 vCPUs (AMD EPYC), summing to 59 s.", "BoltzTraP2, band interpolation and Boltzmann transport (12 atoms, 4 bands, 589 irreducible k-points): 6 s on 4 vCPUs (Intel Xeon).", "Together these used 16 vCPU-minutes."]}}